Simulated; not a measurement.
{"formula": "Tl3MnSb2S6", "space_group": "P-1", "property": "refractive index and optical absorption", "method": {"name": "r²SCAN by independent particles, moved to HSE06's gap, without excitons, local fields, phonons or spin–orbit coupling", "program": "dft", "known_error": "We have no test on magnets, and in our tests on 54 other crystals with direct gaps over 1.2 eV, it missed the refractive index measured below the gap by 3% on average."}, "notes": ["In a magnet one shift for all transitions is crude, and those within an ion's own shell, which colour many such crystals, are missing. If p, d or f levels of Tl and Sb form a band edge, spin–orbit coupling mixes them, which can brighten a weak or forbidden transition, though not one that parity forbids, and can shrink the spread between polarisations.", "HSE06 can hold up moments and open a false gap in a compound that is really a metal, as many with one d electron or a mixed valence are.", "The onsets share the error of HSE06's gap. In our tests on 44 magnetic insulators of 3d metals, HSE06 missed the measured gap, mostly an edge of absorption, by 0.7 eV on average, and was usually too wide.", "The remaining notes are on the crystal's structure and ground state.", "r²SCAN can choose the wrong magnetic order, or give one to a crystal that really has none."], "caution": "The crystal's structure or ground state is in some doubt; see the notes after the results.", "values": {"refractive_index_at_long_wavelengths": 3.55, "electronic_permittivity": 12.6, "refractive_index_at_589_nm": 4.18, "refractive_index_at_589_nm_by_polarisation": {"at 22° from c": 3.81, "at 11° from a": 4.3, "at 43° from b": 4.41}, "birefringence_at_long_wavelengths": 0.535, "birefringence_at_589_nm": 0.594, "abbe_number": null, "onset_of_direct_absorption_at_1_per_μm_eV": 0.79, "onset_above_band_gap_eV": 0.27, "onset_of_direct_absorption_at_10_per_μm_eV": 1.97, "direct_absorption_at_589_nm_per_μm": 16, "efficiency_of_an_ideal_solar_cell_0.5_μm_thick_by_direct_absorption_percent": 13.3}, "structure": {"cell": {"a": 6.644, "b": 6.917, "c": 7.76, "alpha": 101.69, "beta": 96.66, "gamma": 117.42}, "sites": [["Tl", "1a", 0, 0, 0], ["Tl", "2i", 0.3006, 0.6535, 0.0104], ["Mn", "1h", 0.5, 0.5, 0.5], ["Sb", "2i", 0.1721, 0.8383, 0.5206], ["S", "2i", 0.1294, 0.4003, 0.3287], ["S", "2i", 0.2797, 0.2311, 0.7198], ["S", "2i", 0.492, 0.1766, 0.298]], "relaxed_in": "r²SCAN", "starting_structure": "a calculated one from the Alexandria database"}, "ground_state": {"method": "r²SCAN", "program": "dft", "energy_above_hull_meV_per_atom": 46, "magnetic_order": "antiferromagnetic"}, "notes_on_the_results": {"notes": ["Every transition is moved up by 0.26 eV, which makes the least direct gap 0.74 eV, as in HSE06. The band gap in HSE06 is 0.53 eV, and without phonons nothing is absorbed between the two.", "The transition across r²SCAN's least direct gap is weak: its Kane energy 2|p|²/m is 0.07 eV, as a mean over polarisations. The first transition at that point whose mean Kane energy is 1 eV or more lies 1.03 eV higher.", "Some polarisation reaches 1 per μm at 0.77 eV, and at 0.94 eV all of them do, a spread of 0.17 eV. The first polarisation lies at 26° from a and the last at 38° from c, 89° apart.", "Up to 8 eV, the mean ε₂, smoothed by 0.1 eV, has peaks of 5.1 at 1.1 eV and 15 at 3.8 eV.", "Light of 589 nm lies above the direct gap, so the index there is the real part of a complex one, which we haven't tested and which can change fast with the wavelength. The mean index doesn't rise from 656 nm to 486, where it is 3.98 and 3.90, so it has no Abbe number.", "Sunlight (AM1.5G) offers 65.9 mA/cm² above the band gap of 0.53 eV, of which a film 500 nm thick on a mirror, with no reflection at its front, absorbs 55.3 by direct transitions. With only the radiative loss of a perfect absorber with that gap, a film's efficiency would be 13.3%.", "The remaining notes are on the crystal's structure and ground state.", "The crystal's relaxation began in space group C2/m with 12 atoms in the primitive cell, and didn't keep that symmetry.", "Calculated moments can open a gap as narrow as this crystal's in one that is really a metal, as r²SCAN's do in TaSe₂, though a real gap may also be wider."]}, "run_times": {"this_property": ["HSE06 single point with band energies, 5 runs (24 atoms, 18 k-points, spin-polarised): from 83 s (bands at 11 k-points) to 2.5 min (bands at 15 k-points) on 32 vCPUs (Intel Xeon), summing to 9.8 min.", "PBEsol+U single point, 2 runs (24 atoms, 4 k-points, spin-polarised): 18 to 23 s each on 4 vCPUs (Intel Xeon).", "PBEsol+U search for the lowest filling of the orbitals (24 atoms, 4 k-points, spin-polarised, light settings): 29 s on 4 vCPUs (Intel Xeon).", "r²SCAN single point with independent-particle optics (24 atoms, 84 k-points, 240 bands, k·p interpolation between the k-points, spin-polarised): 4.9 min on 16 vCPUs (Intel Xeon).", "r²SCAN single point with independent-particle optics (24 atoms, 84 k-points, 1 k-point for the optics, 40 empty bands, spin-polarised): 99 s on 16 vCPUs (Intel Xeon).", "Together these used 7.0 vCPU-hours."]}}